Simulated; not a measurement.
{"formula": "CrMn2As4", "space_group": "C2/m", "property": "Bader charges", "method": {"name": "r²SCAN, with Bader's analysis of the density", "program": "our DFT code", "known_error": "In our tests on over 100 crystals, our DFT code's and VASP's mean charges of an element differed by 0.01 e in the median, and by about 0.3 e at most, in perchlorates, where our DFT code's match a calculation with all the electrons."}, "notes": ["Sites are numbered by element in the order of the structure's list, and are given only where an element's atoms differ by 0.05 e or more.", "A Bader charge is not an oxidation state: in a salt it's usually smaller, and in an alloy it also counts how the atoms share the space.", "Our own script averages the atoms' charges, and gives any maximum of the density on a bond between two like atoms of a non-metal or metalloid to those atoms.", "Electrons between the atoms, as in an electride, count as an atom's unless the density has a maximum there.", "The remaining notes are on the crystal's structure and ground state.", "r²SCAN puts the magnetic metals Cr, Fe and Co too low in energy beside many of their compounds, so one that has been made can seem unstable, most of all where that element is among its competing phases.", "r²SCAN can give a metal moments that are too large, or that the real one lacks, and can choose the wrong order."], "structure": {"cell": {"a": 12.806, "b": 3.588, "c": 6.308, "beta": 118.91}, "sites": [["Cr", "2a", 0, 0, 0], ["Mn", "4i", 0.26, 0, 0.2708], ["As", "4i", 0.1217, 0, 0.4511], ["As", "4i", 0.3723, 0, 0.0367]], "relaxed_in": "r²SCAN", "starting_structure": "a calculated one from the Alexandria database"}, "values": {"mean_charges_e": {"Cr": 0.96, "Mn": 0.84, "As": -0.66}, "charges_of_unlike_sites_e": {"As1": -0.61, "As2": -0.71}, "mean_basin_volumes_Å3": {"Cr": 10.8, "Mn": 11.3, "As": 23.3}}, "ground_state": {"method": "r²SCAN", "program": "our DFT code", "energy_above_hull_meV_per_atom": 81, "magnetic_order": "ferromagnetic"}, "run_times": {"this_property": ["Our DFT code, r²SCAN single point with Bader charges (7 atoms, 768 k-points, spin-polarised): 49 s on 16 vCPUs (AMD EPYC)."]}}